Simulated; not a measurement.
{"formula": "Li2AgSiF8", "space_group": "Cmmm", "property": "orbital make-up of the electronic states", "method": {"name": "r²SCAN, with Löwdin's projections of the states", "program": "our DFT code", "known_error": "In our tests on 61 crystals, our DFT code and VASP agreed within 0.05 eV on a centre and 1 point on a share nine times in ten, but another choice of orbitals often changes a share by 10 to 60% of itself, and typically moves a centre by 0.1 eV, or by 0.3 for an early metal's d and 0.7 for a metal's p."}, "notes": ["Our DFT code projects the states on free atoms' orbitals, made orthogonal by Löwdin's method, and our own script averages over energy, so counts and shares are approximate.", "A shell's centre is the mean energy of the middle 80% of its filled states, over all its element's atoms, and its marks are the means around their 10% and 90% points. Its count includes its share of the bonds, so a formally empty shell has one too.", "What a shell has below the lowest energy that is counted, as in the 2s bands of N, O and F, is left out, so its count can be short.", "Energies are from the valence-band top, and states are counted down to −12 eV. A shell may have gaps between its marks, so its centre is a mean and needn't be a level. Weight in a distant band can pull a mark far out, and the centre too.", "The shares of the highest filled and the lowest empty state are means over any states that are degenerate with them. Those within 0.3 eV can differ, since a flatter band nearby can outweigh that state.", "The rest of the states lies in shells that aren't named, such as most elements' outer s, or in no orbital, as between the atoms. Most metals' empty p shells aren't projected on, so their neighbours' counts and shares take in part of that weight.", "The remaining notes are on the crystal's structure and ground state.", "r²SCAN can choose the wrong magnetic order, or give one to a crystal that really has none."], "caution": "The crystal's structure or ground state is in some doubt; see the notes after the results.", "structure": {"cell": {"a": 6.318, "b": 6.413, "c": 6.454}, "sites": [["Li", "4k", 0, 0, 0.2502], ["Ag", "2b", 0.5, 0, 0], ["Si", "2c", 0.5, 0, 0.5], ["F", "4i", 0, 0.1864, 0], ["F", "4j", 0, 0.2381, 0.5], ["F", "8o", 0.3104, 0, 0.3117]], "relaxed_in": "r²SCAN", "starting_structure": "a calculated one from the Alexandria database"}, "values": {"filled_shells": {"Ag 4d": {"electrons_per_atom": 9.3, "centre_eV": -2.19, "lower_mark_eV": -4.7, "upper_mark_eV": -0.6}, "Si 3p": {"electrons_per_atom": 0.6, "centre_eV": -5.93, "lower_mark_eV": -6.2, "upper_mark_eV": -4.3}, "F 2p": {"electrons_per_atom": 5.7, "centre_eV": -3.44, "lower_mark_eV": -6.0, "upper_mark_eV": -1.6}}, "shares_within_0.3_eV_of_the_valence_band_top_percent": {"F 2p": 49, "Ag 4d": 47, "the rest": 5}, "shares_within_0.3_eV_of_the_conduction_band_bottom_percent": {"Ag 4d": 57, "F 2p": 37, "the rest": 6}, "shares_of_the_highest_filled_state_percent": {"F 2p": 51, "Ag 4d": 44, "the rest": 4}, "shares_of_the_lowest_empty_state_percent": {"Ag 4d": 57, "F 2p": 36, "the rest": 7}}, "ground_state": {"method": "r²SCAN", "program": "our DFT code", "energy_above_hull_meV_per_atom": 48, "magnetic_order": "antiferromagnetic"}, "notes_on_the_results": {"notes": ["The remaining notes are on the crystal's structure and ground state.", "Without a U, the gap in r²SCAN of a compound with moments on an open d shell can be several times too narrow."]}, "run_times": {"this_property": ["Our DFT code, r²SCAN single point with density of states (24 atoms, 96 k-points, 768-point k-mesh for the density of states, spin-polarised): 65 s on 16 vCPUs (Intel Xeon)."]}}